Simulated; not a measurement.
{"formula": "CaCo6Sb4", "space_group": "P-6m2", "property": "orbital make-up of the electronic states", "method": {"name": "r²SCAN, with Löwdin's projections of the states", "program": "our DFT code", "known_error": "In our tests on 61 crystals, our DFT code and VASP agreed within 0.05 eV on a centre and 1 point on a share nine times in ten, but another choice of orbitals often changes a share by 10 to 60% of itself, and typically moves a centre by 0.1 eV, or by 0.3 for an early metal's d and 0.7 for a metal's p."}, "notes": ["Our DFT code projects the states on free atoms' orbitals, made orthogonal by Löwdin's method, and our own script averages over energy, so counts and shares are approximate.", "A shell's centre is the mean energy of the middle 80% of its filled states, over all its element's atoms, and its marks are the means around their 10% and 90% points. Its count includes its share of the bonds, so a formally empty shell has one too.", "Energies are from the Fermi level, and states are counted down to −12 eV, or −17 for Sb 5s and Sb 5p. A shell may have gaps between its marks, so its centre is a mean and needn't be a level. Weight in a distant band can pull a mark far out, and the centre too.", "Densities of states are of both spins, and are converged to about 5%, except beside narrow peaks and in dips. Those at the Fermi level are averaged over about 0.1 eV, so beside a steep edge they take in its tail.", "The rest of the states lies in shells that aren't named, such as most elements' outer s, or in no orbital, as between the atoms. Most metals' empty p shells aren't projected on, so their neighbours' counts and shares take in part of that weight.", "The empty d shell of Ca is projected on for the shares, and not for the counts.", "The d shell of Ca is wide enough to take in part of the neighbours' states, so its weight at the Fermi level can be too high.", "These states are calculated without spin–orbit coupling, which would split Sb 5p.", "The remaining notes are on the crystal's structure and ground state.", "r²SCAN puts the magnetic metals Cr, Fe and Co too low in energy beside many of their compounds, so one that has been made can seem unstable, most of all where that element is among its competing phases.", "r²SCAN can give a metal moments that are too large, or that the real one lacks, and can choose the wrong order."], "caution": "The crystal's structure or ground state is in some doubt; see the notes after the results.", "values": {"filled_shells": {"Co 3d": {"electrons_per_atom": 8.0, "centre_eV": -2.0, "lower_mark_eV": -3.9, "upper_mark_eV": -0.7}, "Sb 5s": {"electrons_per_atom": 1.6, "centre_eV": -10.42, "lower_mark_eV": -12.0, "upper_mark_eV": -6.2}, "Sb 5p": {"electrons_per_atom": 3.8, "centre_eV": -4.15, "lower_mark_eV": -6.4, "upper_mark_eV": -1.4}}, "states_at_the_fermi_level_per_eV_per_atom": 0.37, "mean_states_per_eV_per_atom_in_ranges_from_the_fermi_level": {"−1.5 to 0 eV": 1.14, "−0.3 to 0 eV": 0.43, "0 to 0.3 eV": 0.48, "0 to 1.5 eV": 0.61}, "shares_at_the_fermi_level_percent": {"Co 3d": 72, "Sb 5p": 18, "Ca 3d": 3, "Sb 5s": 2, "the rest": 5}, "states_at_the_fermi_level_per_eV_per_atom_of_its_element": {"Ca 3d": 0.11, "Co 3d": 0.48, "Sb 5s": 0.024, "Sb 5p": 0.18}}, "structure": {"cell": {"a": 7.189, "c": 4.038}, "sites": [["Ca", "1a", 0, 0, 0], ["Co", "3j", 0.5449, 0.4551, 0], ["Co", "3k", 0.2121, 0.7879, 0.5], ["Sb", "1c", "1/3", "2/3", 0], ["Sb", "3k", 0.8162, 0.1838, 0.5]], "relaxed_in": "r²SCAN", "starting_structure": "a calculated one from the Alexandria database"}, "ground_state": {"method": "r²SCAN", "program": "our DFT code", "energy_above_hull_meV_per_atom": 241, "magnetic_order": "ferromagnetic", "kind_of_order_is_decided_in_this_method": false}, "notes_on_the_results": {"notes": ["Within 1.5 eV of the Fermi level the density of states, per eV and atom and averaged over about 0.1 eV, is highest (1.60) at the lower end of that range. Within 1.5 eV of the Fermi level it is lowest (0.37) at the Fermi level.", "The remaining notes are on the crystal's structure and ground state.", "The magnetic order is undecided, since the lowest states are too close to rank with confidence."]}, "run_times": {"this_property": ["Our DFT code, r²SCAN single point with density of states, 2 runs (11 atoms, 324 k-points, 1,936-point k-mesh for the density of states, spin-polarised): 2.3 to 2.9 min each on 16 vCPUs (Intel Xeon).", "Of these, the runs added for the analysis of the shells (methods run: r²SCAN) used 37 vCPU-minutes.", "Of these, the runs added for the analysis of the Fermi level (methods run: r²SCAN) used 46 vCPU-minutes.", "A calculation may also rest on runs that weren't added for it."]}}